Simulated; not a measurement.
{"formula": "TlNdSe2", "space_group": "R-3m", "property": "band gap under pressure", "method": {"name": "r²SCAN+rVV10, from cells of slightly less and more volume with the shape and atoms relaxed, at 0 K", "program": "our DFT code", "known_error": "In our tests of r²SCAN on nine mostly stiff crystals without moments, the gap's dE/d ln V was on average 1.0 eV from the measured one and its dE/dP 7 meV per GPa, though a soft crystal's error per GPa can be many times that; none of those tests used our PAW files with 4f in the core."}, "notes": ["With 4f held in the core, the band edges are those of the other electrons, and the real crystal may have a 4f level between them.", "The slopes leave out spin–orbit coupling, which can change them.", "The remaining notes are on the crystal's structure and ground state.", "Nd is calculated as trivalent, with its 4f electrons held in the core, so their moment and levels are left out. Its PAW file is pslibrary's, regenerated with an added f projector that was set by agreement with VASP.", "The gap in r²SCAN+rVV10 is typically 20 to 30% too narrow, by our tests.", "The ground state's values with spin–orbit coupling are our DFT code's without it, plus the changes that VASP finds in r²SCAN, since our DFT code can't add it with our PAW files that hold 4f electrons in the core."], "caution": "Some of these results are doubtful; see the notes after them.", "values": {"gap_slope_with_pressure_meV_per_GPa": -120, "gap_slope_with_log_volume_eV": 5.16, "least_direct_gap_slope_with_log_volume_eV": null, "hydrostatic_bulk_modulus_GPa": 43.0}, "structure": {"cell": {"a": 4.277, "c": 23}, "sites": [["Tl", "3a", 0, 0, 0], ["Nd", "3b", 0, 0, 0.5], ["Se", "6c", 0, 0, 0.2379]], "relaxed_in": "r²SCAN+rVV10", "starting_structure": "a calculated one from the Materials Project"}, "ground_state": {"method": "r²SCAN+rVV10", "program": "our DFT code", "energy_above_hull_meV_per_atom": 0, "band_gap_eV": 1.34, "band_gap_with_spin_orbit_eV": 1.3, "magnetic_order_without_4f_moments": "none"}, "notes_on_the_results": {"notes": ["With 2% less and more volume (steps of 0.02 in ln V), and the shape and atoms relaxed, the pressure changes by +0.90 and −0.82 GPa, which is a bulk modulus of 43.0 GPa. Each 1% of volume changes a by 0.33% and c by 0.35%.", "The r²SCAN+rVV10 gap changes by −106 meV when squeezed and by +101 meV when stretched, so dE/d ln V is 5.16 eV and dE/dP is −120.1 meV per GPa.", "The least direct gap changes by −69 meV when squeezed and by +47 meV when stretched. Those make no single slope. The squeezed side alone gives a dE/d ln V of 3.43 eV and the stretched side 2.35, and neither counts as a result."]}, "run_times": {"this_property": ["Our DFT code, r²SCAN+rVV10 relaxation in a fixed cell, 5 runs (4 atoms, 392 k-points): from 15 s (1 step) to 19 s (3 steps) on 4 vCPUs (AMD EPYC), summing to 87 s.", "Our DFT code, r²SCAN+rVV10 single point with band energies, 3 runs (4 atoms, 81 k-points, bands at 39 k-points): 8 to 9 s each on 4 vCPUs (AMD EPYC), summing to 25 s.", "Together these used 7.5 vCPU-minutes."]}}